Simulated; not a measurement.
{"formula": "BaB12H12", "space_group": "P31c", "property": "pair of antisites", "of": {"defect": "B and Ba on each other's sites", "charge": 0}, "method": {"name": "r²SCAN supercell, relaxed in a fixed cell", "program": "dft", "known_error": "It wasn't checked against measurement; in our tests larger cells changed it by up to 0.52 eV, and may change it by more where the two atoms aren't neighbours or leave their sites."}, "notes": ["Only the neutral defect was calculated, though in a crystal with a gap a charged one may cost less.", "An element's sites are numbered in the order in which the structure lists them.", "The remaining notes are on the crystal's structure and ground state.", "The gap in r²SCAN is typically 20 to 30% too narrow, by our tests."], "structure": {"cell": {"a": 7.292, "c": 11.776}, "sites": [["Ba", "2b", "1/3", "2/3", -0.0003], ["B", "6c", 0.0848, 0.4711, 0.3477], ["B", "6c", 0.1365, 0.7194, 0.4023], ["B", "6c", 0.1797, 0.5448, 0.4887], ["B", "6c", 0.2121, 0.6998, 0.2613], ["H", "6c", 0.0016, 0.7596, 0.9223], ["H", "6c", 0.0739, 0.4586, 0.5706], ["H", "6c", 0.0902, 0.4223, 0.8249], ["H", "6c", 0.1243, 0.7243, 0.1816]], "relaxed_in": "r²SCAN", "starting_structure": "a calculated one from the Materials Project"}, "values": {"energy_to_exchange_two_nearby_atoms_eV": null}, "ground_state": {"method": "r²SCAN", "program": "dft", "energy_above_hull_meV_per_atom": 0, "magnetic_order": "none"}, "notes_on_the_results": {"notes": ["Its energy isn't settled. Of the 81 atoms over 5.0 Å away, it moves 8 by more than the 0.5 Å that is allowed. The largest such move is H's 1.52 Å, so the supercell may be too small for it, or the crystal unstable. In a supercell of 150 atoms that repeats every 12.6 Å, the calculation gave 5.44 eV for the exchange of B2–Ba (3.37 Å). A lone swap's energy in this crystal may be very different, so nothing here counts as a value. A learned potential (PET-OMat) gave DFT its first guess. B3–Ba (3.26 Å) doesn't count, since on relaxing one of the two atoms goes back to its own site. But the exchange of B3–Ba (3.26 Å) then leaves another defect, with an atom of H 1.8 Å from the nearest H site. That takes only about 4.5 eV, on the relaxation's k-points and with no further check, so the crystal may disorder more easily than its swap suggests."]}, "run_times": {"this_property": ["Choice of a supercell, 2 runs: 2 s each on 16 vCPUs (AMD EPYC).", "The learned potential PET-OMat, relaxations of a supercell with an antisite pair, 2 runs (150 atoms): 6.1 min (4 defect positions) and 7.2 min (5 defect positions) on 16 vCPUs (AMD EPYC).", "r²SCAN relaxation in a fixed cell, 9 runs (150 atoms, 4 k-points): from 30 s (14 steps) to 76 s (24 steps) on 16 vCPUs (AMD EPYC), summing to 6.5 min.", "r²SCAN single point, 18 runs: from 9 s (50 atoms, 48 k-points) to 44 s (150 atoms, 16 k-points) on 16 vCPUs (AMD EPYC), summing to 8.7 min.", "r²SCAN single point (50 atoms, 12 k-points): 12 s on 4 vCPUs (AMD EPYC).", "r²SCAN relaxation in a fixed cell, unconverged (150 atoms, 4 k-points, 60 steps): 2.9 min on 16 vCPUs (AMD EPYC).", "Together these used 8.4 vCPU-hours.", "Its runs, timed or not, include those on the perfect crystal."]}}